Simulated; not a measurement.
{"material": "amorphous SiO₂/largely crystalline HfO₂ with an oxide layer of Pm", "family": "dipole layers between amorphous silica and largely crystalline hafnia", "design": {"dopant": "Pm", "codopant": null, "share": 50}, "added_cations_1e14_per_cm2": {"Pm": 7.26}, "method": "Learned potentials made this structure. NEP89 quenched the two films, and PET-MAD relaxed them, and then, with every mass set to 25 u, melted the middle of the stack at 5000 K, held it at 3200 K for 4.5 ps, cooled it to 1400 K in 9 ps and then to 100 K, and relaxed it. r²SCAN in our DFT code at 500 eV (PAW, Γ point, dipole correction) then relaxed it for up to 12 steps, towards 0.12 eV/Å. Atoms tagged 0 stayed where the potentials put them, and those tagged 2 moved as one body. The undoped stacks' and crystalline oxides' values were calculated beforehand in our DFT code, with the same PAW files. A threshold shift is the vacuum step of a blank, which is the same stack with a layer of HfO₂, less this stack's. The learned potential is poor for open 4f shells, so it melted La in place of Pm, and only the DFT relaxation tells the two apart. There Pm is trivalent, with its 4f electrons held in the core, so their levels are left out of the gap.", "check_against_measurements": "This method missed its check: for six elements, differences between mean shifts were 0.32 V off, where 0.25 was allowed and predicting no change gives 0.44. That supports a large change's direction, and not its size. The other quantities are unchecked. No measured shift was compared for Pm.", "limits": "There is no silicon channel, gate metal or fixed charge, and the layer was put at the interface by hand. The potentials have no explicit long-range electrostatics. PET-MAD's energies favour large dipoles more than r²SCAN's do, so it probably exaggerates differences between layers. The slab's free faces can set its gap. The melt's height is fixed by an assumed volume for each oxide, which the added thickness mostly repeats.", "note": "This is one small glass. Its step scatters from glass to glass by 0.6 to 1.2 V, depending on the layer, so only the mean of many is a prediction. A state's shares are as our DFT code divides it among the atoms, and another division would give other shares.", "caution": "Some of these results are doubtful; see the notes after them.", "zero_of_the_shifts": "The blank only adds HfO₂ to HfO₂, which should shift nothing, yet its vacuum step lies 0.26 ± 0.05 V from that of the stack with no layer, for an unknown cause. So the zero of these shifts is unsure by about that much, and those from the blank were mostly more negative than the measured ones.", "threshold_shift_of_all_cells_V": {"mean": -0.532, "standard_error": 0.08, "cells": 127, "mean_from_the_stack_with_no_layer": -0.267}, "r2SCAN": {"vacuum_step_hafnia_less_silica_eV": -0.249, "slab_gap_eV": 4.089, "highest_filled_state_shares": {"Si": 0.0, "O": 0.94, "Hf": 0.0, "Pm": 0.05}, "lowest_empty_state_shares": {"Si": 0.2, "O": 0.7, "Hf": 0.01, "Pm": 0.09}, "threshold_shift_V": -1.663, "largest_force_left_eV_per_angstrom": 0.388, "dopants": {"Pm": {"effective_coordination_number": 5.29, "oxygen_bond_angstrom": 2.347, "share_of_its_oxygens_on_Si": 0.52, "share_of_its_oxygens_on_Hf": 0.58}}, "Si_O_Si_bridges": 41, "oxygens_on_one_Si": 14, "O_O_bonds": 0}, "structure_from_the_learned_potentials": {"cell_angstrom": [10.5, 10.5, 29.0], "elements": "Si Si O O O O Si Si O Si Si Si O O Si O O O O O Si Si Si O Si Si O O Si Si O Si O O O O O Si Si O O O O O O O O O O O Si O Si O O O Si O O O Si O O O O O O O O Si Si O O O O O O O O Hf Hf O Hf Hf O O Hf O O Hf Hf O O O Hf O O O O O O O Hf O O Hf Hf Hf Hf O O Hf Hf O O O Hf Hf O O O O O O Hf O O Hf Hf O O O O Hf O O Hf O O O Hf O Hf O O O O Pm Pm Pm Pm O O O O Pm O O O Pm O O Pm Pm", "tags": "01010001011101111101010101100000111011110001101110110101101000011001101012222211222222211221121212121111111222211221222111212212121221111122111111111111111111111111", "positions_angstrom": [[0.085, 1.847, 6.073], [1.076, 8.275, 9.162], [5.733, 1.923, 8.736], [2.468, 3.538, 11.962], [9.48, 2.924, 5.442], [9.494, 8.159, 6.013], [8.336, 3.964, 6.069], [1.252, 0.257, 11.366], [6.788, 7.422, 5.783], [3.288, 2.489, 10.998], [6.935, 1.2, 9.604], [5.81, 7.747, 13.218], [6.843, 3.628, 5.494], [2.702, 6.103, 11.146], [4.336, 6.466, 10.905], [4.668, 2.076, 11.642], [6.415, 8.996, 12.361], [1.709, 10.257, 12.819], [8.656, 5.58, 5.964], [7.621, 7.675, 10.479], [0.212, 9.227, 6.364], [9.451, 4.475, 10.957], [4.4, 2.756, 8.341], [8.386, 0.657, 13.472], [8.275, 7.118, 6.445], [8.714, 6.987, 9.514], [1.348, 9.279, 10.469], [4.267, 8.167, 5.002], [3.259, 9.254, 5.752], [3.869, 7.798, 8.12], [1.657, 8.867, 5.641], [5.261, 3.991, 5.755], [6.877, 6.639, 13.725], [5.273, 5.212, 11.043], [5.996, 2.674, 14.511], [4.216, 2.88, 5.13], [4.487, 7.35, 12.319], [3.881, 8.136, 15.706], [7.225, 9.144, 10.969], [3.538, 3.27, 9.582], [1.594, 2.156, 5.524], [10.28, 0.24, 5.877], [2.362, 7.375, 8.548], [4.552, 7.519, 9.627], [2.288, 1.252, 10.648], [8.092, 7.309, 8.065], [8.322, 1.431, 8.809], [7.518, 1.679, 11.155], [8.66, 9.795, 11.275], [3.715, 9.208, 7.322], [10.031, 2.321, 15.569], [6.522, 10.133, 9.863], [5.203, 6.975, 5.681], [10.404, 3.748, 14.888], [8.313, 3.641, 7.649], [10.322, 1.067, 11.505], [8.761, 0.784, 11.908], [0.012, 2.103, 7.675], [10.303, 7.372, 9.645], [4.516, 6.73, 7.121], [3.172, 1.799, 5.801], [5.078, 5.465, 5.055], [3.427, 1.845, 7.412], [1.742, 5.582, 13.587], [9.872, 3.293, 9.934], [3.462, 0.288, 5.245], [4.916, 3.97, 7.368], [4.152, 6.679, 16.38], [8.577, 4.182, 12.266], [9.313, 2.744, 8.543], [1.853, 5.006, 12.072], [0.502, 9.185, 7.983], [0.078, 1.066, 14.69], [4.37, 4.367, 22.185], [1.894, 2.612, 23.943], [4.703, 6.117, 23.997], [9.952, 2.61, 23.998], [1.894, 6.114, 23.944], [5.551, 7.887, 18.293], [9.479, 6.072, 18.522], [3.26, 9.614, 22.47], [7.142, 9.615, 23.942], [5.848, 7.863, 23.572], [0.596, 4.359, 23.573], [4.37, 0.865, 22.186], [1.842, 7.864, 21.984], [0.595, 7.86, 23.572], [5.674, 6.174, 20.182], [5.748, 9.664, 20.13], [0.598, 0.86, 23.573], [8.511, 9.613, 22.47], [8.195, 4.349, 18.372], [5.845, 2.601, 19.913], [9.622, 0.861, 22.185], [9.501, 9.432, 18.389], [7.093, 7.86, 21.985], [2.858, 0.645, 18.271], [1.894, 9.612, 23.943], [2.985, 7.936, 18.49], [7.144, 6.115, 23.944], [5.725, 0.674, 18.054], [3.006, 9.656, 20.374], [6.806, 4.404, 19.851], [8.543, 2.292, 16.197], [2.955, 2.657, 20.282], [1.552, 7.836, 19.861], [1.569, 4.38, 19.811], [3.259, 6.116, 22.47], [5.845, 0.863, 23.572], [4.702, 9.613, 23.997], [7.14, 2.612, 23.942], [4.314, 9.602, 18.669], [9.482, 9.746, 14.711], [9.953, 6.111, 23.995], [1.842, 4.363, 21.987], [4.14, 9.51, 16.552], [8.509, 2.61, 22.471], [8.51, 6.111, 22.47], [4.7, 2.616, 23.998], [8.287, 9.531, 20.288], [0.429, 6.041, 20.114], [0.187, 7.714, 18.326], [9.62, 4.359, 22.186], [8.321, 2.603, 20.284], [3.26, 2.615, 22.47], [7.092, 0.862, 21.986], [0.448, 2.177, 16.946], [5.845, 4.364, 23.574], [9.404, 2.719, 18.399], [7.09, 4.364, 21.987], [8.242, 6.152, 20.254], [1.843, 0.865, 21.985], [9.621, 7.862, 22.183], [6.868, 7.894, 19.929], [0.237, 4.506, 18.093], [2.955, 6.103, 20.322], [6.98, 0.869, 19.815], [0.474, 2.494, 19.706], [4.371, 7.865, 22.184], [9.952, 9.61, 23.997], [1.758, 0.916, 19.945], [7.764, 9.316, 15.544], [4.252, 6.222, 18.658], [8.93, 6.164, 16.287], [8.65, 5.455, 9.952], [2.456, 8.379, 15.011], [2.851, 4.653, 18.224], [4.319, 2.685, 18.145], [2.052, 0.426, 15.998], [6.624, 1.001, 15.611], [1.897, 4.413, 16.034], [8.538, 0.806, 18.4], [8.134, 7.862, 18.264], [0.508, 9.815, 19.675], [10.325, 9.765, 16.551], [1.829, 8.001, 12.875], [10.12, 8.094, 13.795], [0.322, 5.159, 11.519], [5.542, 4.701, 18.162], [6.876, 7.241, 16.299], [3.071, 2.551, 16.034], [5.128, 8.325, 14.59], [6.199, 3.547, 12.497], [9.348, 5.756, 14.095]]}, "structure_after_r2SCAN": {"cell_angstrom": [10.5, 10.5, 29.0], "elements": "Si Si O O O O Si Si O Si Si Si O O Si O O O O O Si Si Si O Si Si O O Si Si O Si O O O O O Si Si O O O O O O O O O O O Si O Si O O O Si O O O Si O O O O O O O O Si Si O O O O O O O O Hf Hf O Hf Hf O O Hf O O Hf Hf O O O Hf O O O O O O O Hf O O Hf Hf Hf Hf O O Hf Hf O O O Hf Hf O O O O O O Hf O O Hf Hf O O O O Hf O O Hf O O O Hf O Hf O O O O Pm Pm Pm Pm O O O O Pm O O O Pm O O Pm Pm", "tags": "01010001011101111101010101100000111011110001101110110101101000011001101012222211222222211221121212121111111222211221222111212212121221111122111111111111111111111111", "positions_angstrom": [[0.085, 1.847, 6.073], [1.098, 8.276, 9.148], [5.733, 1.923, 8.736], [2.432, 3.623, 11.913], [9.48, 2.924, 5.442], [9.494, 8.159, 6.013], [8.336, 3.964, 6.069], [1.184, 0.294, 11.239], [6.788, 7.422, 5.783], [3.31, 2.542, 11.043], [6.954, 1.188, 9.494], [5.94, 7.991, 13.054], [6.843, 3.628, 5.494], [2.774, 6.198, 11.032], [4.42, 6.517, 10.892], [4.669, 2.159, 11.729], [6.382, 9.208, 12.084], [1.245, 10.284, 12.758], [8.656, 5.58, 5.964], [7.66, 7.665, 10.469], [0.212, 9.227, 6.364], [9.515, 4.53, 10.943], [4.4, 2.756, 8.341], [8.682, 0.814, 13.257], [8.275, 7.118, 6.445], [8.747, 6.991, 9.495], [1.448, 9.294, 10.419], [4.267, 8.167, 5.002], [3.259, 9.254, 5.752], [3.869, 7.798, 8.12], [1.657, 8.867, 5.641], [5.261, 3.991, 5.755], [7.101, 6.996, 13.58], [5.327, 5.248, 11.061], [6.268, 2.873, 14.406], [4.216, 2.88, 5.13], [4.585, 7.432, 12.293], [4.121, 8.671, 15.404], [7.276, 9.186, 10.764], [3.552, 3.263, 9.588], [1.594, 2.156, 5.524], [10.28, 0.24, 5.877], [2.362, 7.375, 8.548], [4.601, 7.567, 9.599], [2.386, 1.228, 10.756], [8.092, 7.309, 8.065], [8.351, 1.419, 8.736], [7.489, 1.684, 11.033], [8.704, 9.842, 11.081], [3.715, 9.208, 7.322], [10.408, 2.894, 15.176], [6.596, 10.103, 9.602], [5.203, 6.975, 5.681], [10.735, 4.331, 14.52], [8.313, 3.641, 7.649], [10.313, 1.147, 11.079], [8.821, 0.847, 11.674], [0.012, 2.103, 7.675], [10.323, 7.398, 9.643], [4.516, 6.73, 7.121], [3.172, 1.799, 5.801], [5.078, 5.465, 5.055], [3.427, 1.845, 7.412], [2.031, 5.866, 13.447], [9.896, 3.344, 9.904], [3.462, 0.288, 5.245], [4.916, 3.97, 7.368], [4.358, 7.207, 16.068], [8.608, 4.258, 12.225], [9.313, 2.744, 8.543], [1.935, 5.136, 12.005], [0.502, 9.185, 7.983], [0.404, 1.643, 14.297], [4.73, 4.98, 21.731], [2.254, 3.225, 23.489], [5.063, 6.73, 23.542], [10.313, 3.223, 23.543], [2.254, 6.727, 23.489], [5.878, 8.518, 17.829], [9.781, 6.66, 18.105], [3.62, 10.227, 22.016], [7.503, 10.228, 23.487], [6.208, 8.476, 23.117], [0.956, 4.972, 23.118], [4.73, 1.478, 21.732], [2.203, 8.478, 21.53], [0.956, 8.474, 23.117], [6.006, 6.804, 19.731], [6.08, 10.284, 19.688], [0.959, 1.473, 23.118], [8.871, 10.226, 22.015], [8.54, 4.912, 18.007], [6.197, 3.199, 19.454], [9.983, 1.474, 21.731], [9.845, 10.009, 17.887], [7.453, 8.473, 21.53], [3.203, 1.301, 17.833], [2.254, 10.225, 23.489], [3.307, 8.552, 18.086], [7.504, 6.729, 23.49], [6.034, 1.295, 17.599], [3.341, 10.292, 19.926], [7.105, 5.019, 19.413], [8.934, 2.976, 15.828], [3.322, 3.263, 19.818], [1.864, 8.447, 19.42], [1.917, 4.988, 19.384], [3.619, 6.729, 22.016], [6.206, 1.476, 23.118], [5.062, 10.226, 23.542], [7.501, 3.225, 23.487], [4.62, 10.225, 18.246], [10.076, 10.108, 14.357], [10.314, 6.724, 23.54], [2.203, 4.976, 21.532], [4.33, 10.107, 16.156], [8.87, 3.223, 22.017], [8.87, 6.724, 22.015], [5.06, 3.23, 23.544], [8.642, 10.157, 19.824], [0.769, 6.643, 19.677], [0.5, 8.293, 17.881], [9.98, 4.972, 21.732], [8.694, 3.12, 19.838], [3.62, 3.228, 22.015], [7.453, 1.476, 21.531], [0.835, 2.759, 16.546], [6.205, 4.978, 23.119], [9.748, 3.313, 17.989], [7.45, 4.978, 21.533], [8.572, 6.758, 19.83], [2.203, 1.478, 21.531], [9.981, 8.475, 21.728], [7.197, 8.516, 19.49], [0.57, 5.105, 17.644], [3.29, 6.709, 19.876], [7.324, 1.472, 19.378], [0.824, 3.116, 19.282], [4.732, 8.478, 21.729], [10.313, 10.224, 23.542], [2.09, 1.537, 19.502], [8.364, 9.782, 15.396], [4.569, 6.811, 18.214], [9.092, 6.646, 15.995], [8.7, 5.462, 9.902], [2.748, 8.864, 14.61], [3.193, 5.218, 17.809], [4.631, 3.299, 17.73], [2.452, 1.13, 15.636], [7.261, 1.4, 15.585], [2.167, 4.952, 15.729], [8.805, 1.379, 17.851], [8.468, 8.444, 17.865], [0.84, 10.441, 19.174], [10.912, 10.361, 16.16], [1.987, 8.104, 12.725], [10.376, 8.173, 13.654], [0.37, 5.268, 11.514], [5.869, 5.284, 17.736], [7.212, 7.892, 15.97], [3.404, 3.176, 15.675], [5.448, 8.777, 14.388], [6.305, 3.541, 12.383], [9.376, 6.102, 13.883]]}, "notes_on_the_results": {"known_limit": "Where our DFT code holds a lanthanide's 4f shell in the core, it uses pslibrary's PAW files with an added f projector. That projector was set by agreement with VASP, so a repeat in VASP isn't wholly independent. "}, "run_times": ["melt and quench of 2 cells with the learned potential PET-MAD, 64 runs (164 atoms): 2,072 to 5,028 s each on 4 vCPUs (AMD EPYC, Intel Xeon).", "r²SCAN relaxation in our DFT code, 128 runs (164 atoms): 156 to 1,005 s each on 16 vCPUs (AMD EPYC, Intel Xeon).", "HSE06 single point in our DFT code, 4 runs (164 atoms): 430 to 716 s each on 16 vCPUs (AMD EPYC, Intel Xeon)."]}